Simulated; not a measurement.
{"material": "amorphous Al₀.₉Si₀.₁O₁.₅₅ on GaN", "family": "amorphous insulators on GaN and silicon carbide", "design": {"channel": "GaN", "host": "Al", "guest": "Si", "share": 0.1, "nitrogen": 0}, "what": "band alignment of amorphous Al₀.₉Si₀.₁O₁.₅₅ on GaN(0001)", "method": "The line-up is the mean of 10 stacks in r²SCAN, and the insulator's edges are the median of 6 vibrating cells in dielectric-dependent PBE0. All were quenched with the learned potential PET-MAD. The channel's edges are HSE06's, with spin–orbit coupling. The code is our DFT code, but for the channel's lattice and spin–orbit shift and the permittivity, which are VASP's. The interfaces are abrupt, with no interlayer. A stack has a gap if r²SCAN gives it over 0.3 eV at its one k-point. The others are averaged in, and the barriers are unsound if they are the majority. VASP is version 6.6.1, in our patched build r9 for the channel, and our patched build r10 for the permittivity. Stacks and cells of the glass are tested by their structures, with limits of our own, and those that fail are left out of the means. A stack fails if no chain of bonds leads through its insulator, if it holds a molecule of N₂, or if it partly crystallised. A cell of the glass fails for either of the last two reasons, and also counts as partly crystallised if neighbouring cations' bond-order vectors q₆ overlap by over 0.5 on average. One with a bond between two anions is also run in r²SCAN on 2×2×2 k-points, and fails unless it has a gap of at least 0.5 eV there. Any that fail several tests are counted under only one. The method's own check against measurements was made without these tests. PET-MAD gives forces in two ways, as the gradient of its energy and by a quicker direct prediction, which needn't agree with it. The glass alone was quenched with the gradient. The stacks, and the glasses in the method's own check against measurements, were quenched with the direct forces. On average, the middles of the stacks' films are 98% as dense as the glass. The optical permittivity is from r²SCAN in VASP.", "check_against_measurements": {"summary": "Barriers for holes were compared with 18 photoemission values from three groups, mostly of simple oxides on GaN. A change of insulator within one group's values was 0.63 eV off, against 1.03 eV for predicting no change, but among the metal oxides alone it was hardly better than predicting no change. Barriers for electrons failed the same check (1.6 eV off, no better than no change), and oxynitrides, the interface's own dipole and the other properties are unchecked.", "properties": {"barrier for holes": {"bar": "missed, with an error in a change of 0.63 eV, where 0.5 was allowed and predicting no change gives 1.03", "least_change_taken_as_resolved": "0.65 eV"}}, "failed": {"barrier for electrons": "an error in a change of 1.63 eV, against a bar of 0.50 and 1.60 for predicting no change"}}, "known_limit": "Against 12 measured cases on GaN and SiC, ten of this method's conduction edges were within about 0.8 eV, as often high as low. MgO's was about 3 eV too low, and that of an oxide of Al and Ti 1.5 eV too high. So a change in the barrier for electrons between insulators was no better than predicting none.", "caveats": ["By our own rule, a cell is partly crystallised if its cations' strongest Bragg peak is over half a perfect crystal's. Glassy ones have 0.15 to 0.4 of it, and some lie between.", "The hybrid's gaps of these glasses can miss those of real films by about 2 eV either way. Silica's is 9.9 eV against a measured 8.9 (Afanas'ev and Stesmans, 2000), and MgO's barriers on GaN are 2.3 eV for holes and 0.1 for electrons, against a measured 1.2 and 2.8 (Supardan and colleagues, 2019)."], "against_photoemission": "This very pair wasn't compared. In the check's Al₂O₃ on GaN, the insulator's conduction edge over the channel's valence edge is 0.13 eV above the median of 3 series of measurements (whose values span 0.8 eV), and the barrier for holes is within 0.1 eV of the median of 2 series of measurements (whose values span 0.8 eV). This design may miss by another amount.", "percent_of_stacks_with_a_gap": 100.0, "channel_gap_ev": 3.154, "values": {"electron_barrier_ev": 2.674, "hole_barrier_ev": 1.608, "insulator_gap_ev": 7.436, "density_g_cm3": 2.859, "optical_permittivity": 2.587}, "standard_errors_of_sampling": {"electron_barrier_ev": 0.118, "hole_barrier_ev": 0.159, "insulator_gap_ev": 0.129, "density_g_cm3": 0.05, "optical_permittivity": 0.032}, "tests_of_the_structures": {"stacks": {"calculated": 10, "passed": 10}, "cells_of_the_glass": {"calculated": 6, "passed": 6}}, "definitions": "The barrier for holes is the channel's valence edge less the insulator's, and that for electrons is the insulator's conduction edge less the channel's. By our own rule, the glass's valence edge passes over one filled level for every 20 anions, which in oxides usually puts it 0.2 to 0.7 eV under the highest, and with nitrogen can put it further. Its conduction edge passes over up to as many empty levels that are spread over fewer than ten atoms.", "run_times": ["r²SCAN and HSE06 on the channel's crystal in our DFT code (4 atoms): 11 s on 16 vCPUs (Intel Xeon).", "melt and quench of the insulator on the channel with PET-MAD, 10 runs (307 atoms): 721 to 2,432 s each on 16 vCPUs (AMD EPYC, Intel Xeon).", "r²SCAN relaxation of the stack in our DFT code, 10 runs (397 atoms): 259 to 775 s each on 16 vCPUs (AMD EPYC, Intel Xeon).", "melt, quench and vibrations of the glass with PET-MAD, on its energy's gradient, 6 runs (125 atoms): 4,463 to 4,611 s each on 4 vCPUs (AMD EPYC).", "r²SCAN relaxation of the glass in our DFT code, 6 runs (125 atoms): 143 to 1,448 s each on 16 vCPUs (AMD EPYC, Intel Xeon).", "levels of the glass in our DFT code, once with HSE06 and twice with dielectric-dependent PBE0, 6 runs (125 atoms): 157 to 767 s each on 16 vCPUs (AMD EPYC, Intel Xeon)."]}